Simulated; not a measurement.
{"subject": "A step of wet etching: the Si–Ge bond of SiH₂(OH)–Ge(GeH₃)₃, attacked in water by HF₂⁻, with 3 further water molecules", "context": "The cluster is a free molecule that stands for one site of SiGe, with no lattice to hold it. The etchant is met in buffered and dilute HF. Clusters and etchants are crossed systematically, so this needn't be a workable etch, and one step's rate isn't a film's etch rate.", "cluster_smiles": "O[SiH2:1][Ge:2]([GeH3])([GeH3])[GeH3]", "etchant_smiles": "[F-:3].F", "numbered_atoms": "1 is the centre, 2 leaves it, and 3 or an atom like it attacks. Protons on N, O, S and halogens are free to move, so the names are of the starting forms.", "total_charge": -1, "method": {"search": "A learned potential (OrbMol-v2), with a correction for the solvent that we fitted to DFT, searched at random for the complexes, intermediates and saddles, with protons passing directly or by way of the other molecules. It kept only paths on which the named etchant breaks the named bond, though a water may bind the centre too, and which leave the cluster's other bonds whole. So an attack by another of the molecules, on another bond or on a capping group may be faster. Most of that search ran on a quicker network that we taught to copy the potential, which then refined the lowest. All structures are closed shells, so no path by way of radicals, or of the solid's own electrons and holes, was searched.", "structures_and_vibrations": "B3LYP-D4 in PySCF, in a C-PCM continuum of water with SMD's radii (but at least 2 Å for metals), then converged the lowest candidates, followed each saddle downhill to both its ends by relaxations in short steps, and gave the vibrations, by differences of its forces. Its basis is def2-SVP on H to F, and def2-TZVP on heavier atoms without the main groups' f functions, with diffuse functions on N, chalcogens and halogens. Every structure, vibration and energy here is from DFT or beyond. ", "energies": "Final energies are single points by PySCF, in the def2-TZVPD basis with density fitting, in SMD's continuum of water at 25 °C, with SMD18's radii for Br and I and at least 2 Å for each metal. Elements past Kr have def2's scalar-relativistic core potentials, and there is no other relativity, no spin–orbit coupling and no counterpoise correction. The second continuum is C-PCM, with 1.2 times the van der Waals radii (1.32 Å for H, and at least 2.4 Å for metals) and no surface tensions. The values in a vacuum are on the same structures. There most ions with two or more negative charges don't bind their last electrons, which only the basis holds in. CCSD(T) is a composite estimate of its basis limit in a vacuum, with ωB97M-V's solvation energy added: Hartree–Fock in quadruple zeta, MP2's correlation extrapolated from triple and quadruple zeta (both by PySCF), and Psi4's DLPNO-CCSD(T) less its local MP2 in triple zeta, with its normal cut-offs, but for a tight one on pairs and looser ones on triples. The bases are jun-cc-pV(n+d)Z for H, B to F and Al to Cl, cc-pwCVnZ for the d block, and aug-cc-pwCVnZ less its highest diffuse shell for the heavier p block, with core potentials from Cu on. The d block's outer cores and the heavier p block's d shells are correlated, and other cores are frozen. On 14 small reactions of ours, the local approximation was 0.014 eV (0.6% of their mean size) from canonical CCSD(T) on average, and at most 0.04 eV (3%), and bound every complex a little too weakly.", "charges_and_bond_orders": "Charges, Wiberg's bond orders (both in intrinsic atomic orbitals) and frontier levels are ωB97M-V's in SMD. Atoms are numbered by their lines in that point's own structure, and angles are in degrees.", "free_energies": "A free energy adds to each method's energy the zero-point and thermal terms of a rigid rotor and harmonic oscillator, with Grimme's free-rotor entropy for soft modes, at 1 mol/L. Each state is the lowest arrangement that was found for it, with no symmetry number or entropy of conformers, so values are for one bond. Changes of conformer and of hydrogen bonds, the moves of protons away from an intermediate's centre or within the reactants' and products' complexes, and a metal's uptake of water are all taken to be fast.", "barriers_and_rates": "The barrier is the largest rise in free energy along the path, from the separate reactants, their complex, or any intermediate that is reached before that rise's top. B3LYP-D4, with estimated thermal terms, judges which minima off the path are so reached. But where such a minimum seemed deep enough to raise the barrier, and its way in lay within about 30 kJ/mol of that top, ωB97M-V at 25 °C settles it for all methods. Every method's barrier is along the path that is lowest by ωB97M-V, which needn't be its own lowest. Rates are Eyring's, with no tunnelling or recrossing. The continuum is that of pure water at 25 °C at every temperature, which is a rough stand-in for a hot or concentrated bath, and its own entropy is counted in the energy. Bringing molecules together costs a gas's entropy here, so a barrier from the separate reactants probably grows too fast with temperature, by roughly 15 kJ/mol in 100 K, and these rates give no reliable activation energy."}, "known_errors": "These calculations missed their check against measurements, in every method. On 31 measured rates of molecules in water, ωB97M-V's barriers are 13 kJ/mol (17%) off on average, which is over a hundredfold in rate. It orders 49 of 53 clearly different pairs of molecules' rates rightly, but its differences are about as far off as the measured ones are large. Against 19 etch rates of Si, Ge and their compounds, each taken as one site's barrier, it's 27 kJ/mol (30%) off, and orders only 16 of 21 clear pairs rightly, so it doesn't predict selectivities. Its 22 activation energies are 30 kJ/mol (51%) too low on average. No molecule tested an oxidation, fluoride's attack on Si, or any bond of Si or Ge but Si–O, and nothing tested HfO₂, ZrO₂, a low-k film or any III–V compound but AlN. For bonds of Ge, ωB97M-V rightly makes SiGe slower than Si in TMAH, but with a barrier 40 kJ/mol (46%) too high. That of Ge in H₂O₂ is 57 (83%) too high, which wrongly makes it slower than Si there, though it really etches far faster. In our own tests, three new searches in place of the one, with an earlier and less thorough way of following them up, moved 102 barriers by 4 kJ/mol (6%) on average, 13 of them by over 10, and by at most 26. Converging and vibrating the structures again in a triple-zeta basis on every atom moved 21 smaller cases' barriers by 1.2 kJ/mol (1.4%) on average, and by at most 4. The forces leave out the grid's response. Adding it, on a finer grid, moved 34 structures' free energies by 0.3 kJ/mol on average (0.4% of a typical barrier), and by at most 3.", "separate_reactants": {"about": "The zero of every level is the cluster alone at 1 mol/L, and the etchant together with its waters at 1 mol/L, each in the continuum. The etchant's waters are arranged as in a further search, for forms with fewer hydrogen bonds, whose softer vibrations lower the free energy. ", "cluster": {"centre": "Si2", "centre's_charge": 0.93, "centre's_neighbours": [{"atoms": "Si2–Ge3", "group": "Ge(Ge)(Ge)(Ge), which leaves", "length_ang": 2.387, "bond_order": 0.94, "charge": -0.2}, {"atoms": "Si2–O1", "group": "OH", "length_ang": 1.671, "bond_order": 0.75, "charge": -0.91, "hydrogen_bonds_accepted": 0, "angle_from_the_leaving_atom": 111}, {"atoms": "Si2–H8", "group": "H", "length_ang": 1.483, "bond_order": 0.93, "charge": -0.15, "angle_from_the_leaving_atom": 112}, {"atoms": "Si2–H9", "group": "H", "length_ang": 1.49, "bond_order": 0.9, "charge": -0.18, "angle_from_the_leaving_atom": 110}], "highest_filled_eV": -9.158, "lowest_empty_eV": 0.782, "imaginary_modes_counted_as_real_per_cm": ["22i"]}, "etchant_with_its_waters": {"molecules": "HF₂⁻ + 3 H₂O", "highest_filled_eV": -11.33, "imaginary_modes_counted_as_real_per_cm": ["52i"]}}, "mechanism": "associative: the centre takes a new group, and the bond breaks afterwards", "lowest_path_found": [{"point": "the reactants' complex", "molecules": "Ge₄SiH₁₂O + HF₂⁻ + 3 H₂O", "free_energy_at_25_C_kJ_per_mol": {"ωB97M-V": 30.5, "PBE0-D3(BJ)": 25.9, "r²SCAN-D4": 22.0, "LC-ωPBE-D3(BJ)": 33.0, "ωB97M-V in C-PCM": 32.7}, "energy_without_thermal_terms_by_ωB97M-V_kJ_per_mol": -44.5, "centre": "Si2", "centre's_charge": 0.92, "centre's_neighbours": [{"atoms": "Si2–Ge3", "group": "Ge(Ge)(Ge)(Ge), which leaves", "length_ang": 2.389, "bond_order": 0.94, "charge": -0.2}, {"atoms": "Si2–O1", "group": "OH", "length_ang": 1.664, "bond_order": 0.75, "charge": -0.88, "hydrogen_bonds_accepted": 2, "angle_from_the_leaving_atom": 110}, {"atoms": "Si2–H13", "group": "H", "length_ang": 1.485, "bond_order": 0.93, "charge": -0.16, "angle_from_the_leaving_atom": 111}, {"atoms": "Si2–H14", "group": "H", "length_ang": 1.489, "bond_order": 0.9, "charge": -0.17, "angle_from_the_leaving_atom": 111}]}, {"point": "saddle 1", "what": "Between the two ends of its descents, Si2–F7 forms, H24 moves from O11 to F8 and H29 moves from F7 to O11.", "unstable_mode_per_cm": "243i", "that_mode_mostly_changes": ["F8–H24", "F7–H29", "O11–H24", "O11–H29"], "free_energy_at_25_C_kJ_per_mol": {"ωB97M-V": 60.7, "PBE0-D3(BJ)": 60.6, "r²SCAN-D4": 52.5, "LC-ωPBE-D3(BJ)": 62.1, "ωB97M-V in C-PCM": 63.8}, "energy_without_thermal_terms_by_ωB97M-V_kJ_per_mol": -13.7, "centre": "Si2", "centre's_charge": 0.92, "centre's_neighbours": [{"atoms": "Si2–Ge3", "group": "Ge(Ge)(Ge)(Ge), which leaves", "length_ang": 2.392, "bond_order": 0.93, "charge": -0.17}, {"atoms": "Si2–O1", "group": "OH", "length_ang": 1.716, "bond_order": 0.64, "charge": -0.9, "hydrogen_bonds_accepted": 1, "angle_from_the_leaving_atom": 104}, {"atoms": "Si2–F7", "group": "F", "length_ang": 2.389, "bond_order": 0.14, "charge": -0.66, "hydrogen_bonds_accepted": 1, "angle_from_the_leaving_atom": 81}, {"atoms": "Si2–H13", "group": "H", "length_ang": 1.481, "bond_order": 0.91, "charge": -0.17, "angle_from_the_leaving_atom": 114}, {"atoms": "Si2–H14", "group": "H", "length_ang": 1.474, "bond_order": 0.92, "charge": -0.16, "angle_from_the_leaving_atom": 119}], "other_changing_bonds": [{"atoms": "F7–H29", "length_ang": 1.254, "bond_order": 0.31}, {"atoms": "F8–H24", "length_ang": 1.215, "bond_order": 0.34}, {"atoms": "O11–H24", "length_ang": 1.14, "bond_order": 0.49}, {"atoms": "O11–H29", "length_ang": 1.113, "bond_order": 0.53}]}, {"point": "intermediate 1", "what": "an adduct", "molecules": "Ge₄SiH₁₂OF⁻ + HF + 3 H₂O", "free_energy_at_25_C_kJ_per_mol": {"ωB97M-V": 40.2, "PBE0-D3(BJ)": 46.2, "r²SCAN-D4": 38.8, "LC-ωPBE-D3(BJ)": 46.7, "ωB97M-V in C-PCM": 29.8}, "energy_without_thermal_terms_by_ωB97M-V_kJ_per_mol": -40.4, "centre": "Si2", "centre's_charge": 0.98, "centre's_neighbours": [{"atoms": "Si2–Ge3", "group": "Ge(Ge)(Ge)(Ge), which leaves", "length_ang": 2.417, "bond_order": 0.89, "charge": -0.19}, {"atoms": "Si2–O1", "group": "OH", "length_ang": 1.827, "bond_order": 0.49, "charge": -0.84, "hydrogen_bonds_accepted": 1, "angle_from_the_leaving_atom": 94}, {"atoms": "Si2–F7", "group": "F", "length_ang": 1.829, "bond_order": 0.38, "charge": -0.66, "hydrogen_bonds_accepted": 1, "angle_from_the_leaving_atom": 89}, {"atoms": "Si2–H13", "group": "H", "length_ang": 1.485, "bond_order": 0.9, "charge": -0.19, "angle_from_the_leaving_atom": 116}, {"atoms": "Si2–H14", "group": "H", "length_ang": 1.484, "bond_order": 0.9, "charge": -0.19, "angle_from_the_leaving_atom": 123}]}, {"point": "saddle 2", "what": "Between the two ends of its descents, Si2–Ge3 breaks.", "unstable_mode_per_cm": "19i", "that_mode_mostly_changes": ["Si2–Ge3"], "free_energy_at_25_C_kJ_per_mol": {"ωB97M-V": 39.9, "PBE0-D3(BJ)": 43.2, "r²SCAN-D4": 34.6, "LC-ωPBE-D3(BJ)": 71.0, "ωB97M-V in C-PCM": 26.6}, "energy_without_thermal_terms_by_ωB97M-V_kJ_per_mol": -41.8, "note": "By ωB97M-V, with the thermal terms, it lies under a neighbouring minimum, and so is no barrier from that side.", "centre": "Si2", "centre's_charge": 1.34, "centre's_neighbours": [{"atoms": "Si2–Ge3", "group": "Ge(Ge)(Ge)(Ge), which leaves", "length_ang": 3.068, "bond_order": 0.27, "charge": -0.39}, {"atoms": "Si2–O1", "group": "OH", "length_ang": 1.665, "bond_order": 0.71, "charge": -0.88, "hydrogen_bonds_accepted": 1, "angle_from_the_leaving_atom": 86}, {"atoms": "Si2–F7", "group": "F", "length_ang": 1.658, "bond_order": 0.55, "charge": -0.6, "hydrogen_bonds_accepted": 1, "angle_from_the_leaving_atom": 173}, {"atoms": "Si2–H13", "group": "H", "length_ang": 1.47, "bond_order": 0.88, "charge": -0.18, "angle_from_the_leaving_atom": 82}, {"atoms": "Si2–H14", "group": "H", "length_ang": 1.471, "bond_order": 0.86, "charge": -0.2, "angle_from_the_leaving_atom": 72}]}, {"point": "intermediate 2", "what": "an intermediate with the bond broken and a new group on the centre", "molecules": "Ge₄H₉⁻ + SiH₃OF + HF + 3 H₂O", "free_energy_at_25_C_kJ_per_mol": {"ωB97M-V": 16.0, "PBE0-D3(BJ)": 19.7, "r²SCAN-D4": 10.3, "LC-ωPBE-D3(BJ)": 47.9, "ωB97M-V in C-PCM": 2.3}, "energy_without_thermal_terms_by_ωB97M-V_kJ_per_mol": -60.4, "centre": "Si2", "centre's_charge": 1.44, "centre's_neighbours": [{"atoms": "Si2–Ge3", "group": "Ge(Ge)(Ge)(Ge), which leaves", "length_ang": 4.744, "bond_order": 0, "charge": -0.43}, {"atoms": "Si2–O1", "group": "OH", "length_ang": 1.628, "bond_order": 0.8, "charge": -0.91, "hydrogen_bonds_accepted": 1, "angle_from_the_leaving_atom": 61}, {"atoms": "Si2–F8", "group": "F", "length_ang": 1.631, "bond_order": 0.61, "charge": -0.6, "hydrogen_bonds_accepted": 0, "angle_from_the_leaving_atom": 142}, {"atoms": "Si2–H13", "group": "H", "length_ang": 1.472, "bond_order": 0.89, "charge": -0.19, "angle_from_the_leaving_atom": 112}, {"atoms": "Si2–H14", "group": "H", "length_ang": 1.473, "bond_order": 0.87, "charge": -0.21, "angle_from_the_leaving_atom": 57}], "imaginary_modes_counted_as_real_per_cm": ["21i"]}, {"point": "saddle 3", "what": "Between the two ends of its descents, H24 moves from F7 to Ge3.", "unstable_mode_per_cm": "996i", "that_mode_mostly_changes": ["F7–H24", "Ge3–H24"], "free_energy_at_25_C_kJ_per_mol": {"ωB97M-V": 20.1, "PBE0-D3(BJ)": 26.9, "r²SCAN-D4": 9.2, "LC-ωPBE-D3(BJ)": 43.4, "ωB97M-V in C-PCM": 11.0}, "energy_without_thermal_terms_by_ωB97M-V_kJ_per_mol": -46.2, "centre": "Si2", "centre's_charge": 1.44, "centre's_neighbours": [{"atoms": "Si2–Ge3", "group": "Ge(Ge)(Ge)(Ge), which leaves", "length_ang": 4.207, "bond_order": 0, "charge": -0.32}, {"atoms": "Si2–O1", "group": "OH", "length_ang": 1.621, "bond_order": 0.84, "charge": -0.94, "hydrogen_bonds_accepted": 0, "angle_from_the_leaving_atom": 94}, {"atoms": "Si2–F8", "group": "F", "length_ang": 1.629, "bond_order": 0.6, "charge": -0.59, "hydrogen_bonds_accepted": 0, "angle_from_the_leaving_atom": 66}, {"atoms": "Si2–H13", "group": "H", "length_ang": 1.475, "bond_order": 0.87, "charge": -0.21, "angle_from_the_leaving_atom": 53}, {"atoms": "Si2–H14", "group": "H", "length_ang": 1.475, "bond_order": 0.89, "charge": -0.19, "angle_from_the_leaving_atom": 157}], "other_changing_bonds": [{"atoms": "Ge3–H24", "length_ang": 1.863, "bond_order": 0.52}, {"atoms": "F7–H24", "length_ang": 1.161, "bond_order": 0.38}]}, {"point": "the products' complex", "molecules": "SiH₃OF₂⁻ + Ge₄H₁₀ + 3 H₂O", "free_energy_at_25_C_kJ_per_mol": {"ωB97M-V": -74.5, "PBE0-D3(BJ)": -49.3, "r²SCAN-D4": -66.4, "LC-ωPBE-D3(BJ)": -58.9, "ωB97M-V in C-PCM": -67.2}, "energy_without_thermal_terms_by_ωB97M-V_kJ_per_mol": -155.9, "centre": "Si2", "centre's_charge": 1.44, "centre's_neighbours": [{"atoms": "Si2–Ge3", "group": "GeH(Ge)(Ge)(Ge), which leaves", "length_ang": 4.424, "bond_order": 0, "charge": 0.01}, {"atoms": "Si2–O1", "group": "OH", "length_ang": 1.696, "bond_order": 0.67, "charge": -0.88, "hydrogen_bonds_accepted": 1}, {"atoms": "Si2–F7", "group": "F", "length_ang": 1.751, "bond_order": 0.45, "charge": -0.69, "hydrogen_bonds_accepted": 0}, {"atoms": "Si2–F8", "group": "F", "length_ang": 1.765, "bond_order": 0.43, "charge": -0.65, "hydrogen_bonds_accepted": 1}, {"atoms": "Si2–H13", "group": "H", "length_ang": 1.483, "bond_order": 0.84, "charge": -0.26}, {"atoms": "Si2–H14", "group": "H", "length_ang": 1.486, "bond_order": 0.85, "charge": -0.24}]}], "barrier": {"at_25_C_kJ_per_mol": {"ωB97M-V": 60.7, "PBE0-D3(BJ)": 60.6, "r²SCAN-D4": 52.5, "LC-ωPBE-D3(BJ)": 71.0, "ωB97M-V in C-PCM": 63.8}, "range_over_the_methods_kJ_per_mol": 18.5, "that_range_as_percent_of_ωB97M-V's_barrier": 30, "by_ωB97M-V_it_runs": "from the separate reactants to saddle 1", "its_parts_by_ωB97M-V_kJ_per_mol": {"energy_in_a_vacuum": -45.2, "the_continuum": 31.5, "zero_point_energy": 5.2, "thermal_enthalpy": -7.5, "minus_T_times_entropy": 76.6}, "the_same_rise_by_the_structures'_B3LYP-D4_kJ_per_mol": 64.8}, "rates": [{"celsius": 25, "barrier_by_ωB97M-V_kJ_per_mol": 60.7, "log10_of_the_rate_per_second_with_1_mol_per_L_of_etchant": {"ωB97M-V": 2.2, "PBE0-D3(BJ)": 2.2, "r²SCAN-D4": 3.6, "LC-ωPBE-D3(BJ)": 0.4, "ωB97M-V in C-PCM": 1.6}, "log10_of_the_dilute_rate_constant_from_the_separate_reactants_by_ωB97M-V_L_per_mol_s": 2.2}, {"celsius": 80, "barrier_by_ωB97M-V_kJ_per_mol": 74.0, "log10_of_the_rate_per_second_with_1_mol_per_L_of_etchant": {"ωB97M-V": 1.9, "PBE0-D3(BJ)": 1.9, "r²SCAN-D4": 3.1, "LC-ωPBE-D3(BJ)": 0.5, "ωB97M-V in C-PCM": 1.5}}], "net_reaction": {"about": "That bond's reaction with the neutral reagent, between separate molecules in the continuum with no explicit water, each at 1 mol/L but for water, which is pure. Against eight measured equilibria, ωB97M-V's net reactions are 28 kJ/mol (109%) too favourable for the four in which HF replaces a borate's OH, and 6 (47%) off on average for the rest. Against the NBS tables (Wagman et al., J. Phys. Chem. Ref. Data 11, Suppl. 2, 1982), ωB97M-V in SMD hydrates a lone HF 14 kJ/mol (43%) too weakly, and a water 4 kJ/mol (16%) too strongly, which by itself makes the side with HF too high.", "smiles": "F + O[SiH2][Ge]([GeH3])([GeH3])[GeH3] >> O[SiH2]F + [GeH3][GeH]([GeH3])[GeH3]", "free_energy_at_25_C_kJ_per_mol": {"ωB97M-V": -122.7, "PBE0-D3(BJ)": -102.9, "r²SCAN-D4": -119.7, "LC-ωPBE-D3(BJ)": -109.8, "CCSD(T)": -118.2, "ωB97M-V in C-PCM": -125.3}, "energy_without_thermal_terms_by_ωB97M-V_kJ_per_mol": -112.5}, "other_saddles_or_held_points": {"about": "These are the structures' own B3LYP-D4 energies, with no thermal terms, above the reactants' complex. None is on the paths above.", "list": [{"between": ["the products' complex", "an intermediate with the bond broken and a new group on the centre"], "is_a_saddle": true, "energy_kJ_per_mol": 21.8, "changing_bonds_ang": ["Ge–H 1.85", "O–H 1.25"]}, {"between": ["intermediate 2", "an intermediate with the bond broken and a new group on the centre"], "is_a_saddle": true, "energy_kJ_per_mol": 30.6, "changing_bonds_ang": ["Si–F 2.27", "F–H 1.15", "O–H 1.21"]}]}, "starts_in_the_search": 8997, "doubts": ["Some of these results are doubtful; see the notes after them."], "series": ["SiH₂(OH) bound to a larger piece of Si or SiGe, in which what changes is the group that leaves", "SiH₂(OH)–Ge(GeH₃)₃ with each etchant"], "structures_ang": {"the separate cluster": ["O -2.605 1.214 1.399", "Si -1.359 1.763 0.431", "Ge 0.138 -0.005 -0.145", "Ge 2.057 0.851 -1.386", "Ge 0.917 -1.064 1.913", "Ge -1.020 -1.677 -1.494", "H -2.370 0.685 2.178", "H -2.038 2.332 -0.759", "H -0.616 2.856 1.118", "H 1.610 1.502 -2.712", "H 2.820 1.908 -0.560", "H 3.032 -0.299 -1.718", "H 1.787 -2.298 1.595", "H -0.278 -1.527 2.774", "H 1.761 -0.081 2.753", "H -0.072 -2.844 -1.841", "H -1.530 -1.062 -2.815", "H -2.233 -2.254 -0.732"], "the reactants' complex": ["O 0.246 1.280 -0.886", "Si 1.025 -0.010 -1.591", "Ge 0.562 -2.020 -0.387", "Ge 0.579 -1.537 2.005", "Ge -1.623 -2.922 -0.987", "Ge 2.255 -3.709 -0.874", "F -0.670 4.473 1.274", "F -2.586 3.235 1.446", "O -2.138 0.924 0.179", "O 0.005 4.057 -1.368", "O 1.192 2.461 1.547", "H -0.675 1.132 -0.510", "H 2.473 0.318 -1.554", "H 0.621 -0.147 -3.017", "H -0.612 -0.635 2.394", "H 0.472 -2.843 2.821", "H 1.881 -0.817 2.419", "H -1.855 -4.278 -0.285", "H -1.722 -3.151 -2.512", "H -2.762 -1.968 -0.571", "H 2.273 -4.059 -2.378", "H 1.965 -5.003 -0.084", "H 3.662 -3.209 -0.481", "H -1.669 3.847 1.372", "H -2.333 1.752 0.681", "H -2.023 0.235 0.853", "H 0.145 3.089 -1.315", "H -0.236 4.298 -0.449", "H 0.577 3.225 1.533", "H 0.970 1.984 0.723"], "saddle 1": ["O -2.837 0.014 -0.044", "Si -1.488 -0.511 -0.965", "Ge 0.156 -1.064 0.682", "Ge 0.164 -3.494 0.938", "Ge 2.463 -0.407 0.255", "Ge -0.477 -0.154 2.862", "F 0.305 -1.113 -2.423", "F 0.891 2.780 -2.144", "O -2.545 2.657 0.830", "O 0.191 2.928 0.388", "O 1.568 0.756 -3.140", "H -3.133 -0.572 0.670", "H -2.008 -1.686 -1.701", "H -1.302 0.706 -1.776", "H 1.134 -3.943 2.055", "H -1.242 -4.024 1.302", "H 0.600 -4.194 -0.370", "H 3.307 -0.663 1.526", "H 3.092 -1.225 -0.893", "H 2.592 1.090 -0.092", "H -1.987 -0.335 3.140", "H 0.291 -0.869 3.998", "H -0.160 1.354 2.974", "H 1.226 1.732 -2.660", "H -2.711 1.728 0.558", "H -1.581 2.778 0.666", "H 0.462 2.841 -0.563", "H 0.598 2.171 0.835", "H 0.966 -0.120 -2.807", "H 1.464 0.839 -4.101"], "intermediate 1": ["O 1.497 -1.584 -1.309", "Si 1.686 -0.722 0.291", "Ge -0.694 -0.529 0.669", "Ge -1.476 1.351 2.021", "Ge -2.137 -0.571 -1.302", "Ge -1.378 -2.492 1.965", "F 1.968 0.149 1.875", "F 0.548 -3.740 -1.555", "O 0.864 0.514 -3.021", "O 1.744 2.762 1.237", "O 0.533 2.624 -1.267", "H 1.215 -0.957 -2.015", "H 2.337 -1.925 0.869", "H 2.481 0.346 -0.364", "H -0.635 1.543 3.304", "H -2.938 1.115 2.472", "H -1.456 2.688 1.248", "H -1.721 -1.652 -2.326", "H -3.600 -0.873 -0.895", "H -2.151 0.784 -2.046", "H -2.887 -2.458 2.308", "H -1.113 -3.814 1.207", "H -0.610 -2.578 3.306", "H 0.956 -2.761 -1.444", "H 0.001 0.427 -3.452", "H 0.755 1.268 -2.391", "H 2.644 3.107 1.140", "H 1.862 1.834 1.545", "H 0.720 3.477 -1.684", "H 0.984 2.665 -0.388"], "saddle 2": ["O 0.229 1.974 1.218", "Si 1.567 1.018 0.961", "Ge 0.462 0.605 -1.871", "Ge -0.480 1.491 -3.987", "Ge -1.088 -1.320 -1.649", "Ge 2.286 -0.717 -2.913", "F 2.130 1.034 2.521", "F -3.007 -0.187 2.286", "O 0.305 -0.615 4.170", "O -1.023 -2.145 2.279", "O -1.429 1.294 3.318", "H -0.296 2.143 0.418", "H 2.677 1.641 0.226", "H 1.341 -0.422 0.761", "H -0.725 0.455 -5.124", "H 0.422 2.583 -4.634", "H -1.857 2.189 -3.785", "H -0.558 -2.371 -0.623", "H -2.491 -0.929 -1.098", "H -1.388 -2.161 -2.927", "H 3.391 0.174 -3.554", "H 1.881 -1.713 -4.041", "H 3.048 -1.592 -1.874", "H -0.882 1.656 2.580", "H 1.123 -0.247 3.795", "H -0.039 -1.232 3.479", "H -1.789 -1.541 2.188", "H -0.656 -2.207 1.381", "H -0.810 0.657 3.768", "H -2.346 0.484 2.732"], "intermediate 2": ["O 1.132 -1.567 1.649", "Si 2.654 -1.071 1.349", "Ge -0.923 0.958 -1.016", "Ge -1.301 2.528 -2.914", "Ge 1.011 -0.122 -2.151", "Ge 0.417 2.616 0.268", "F -2.975 -1.249 2.507", "F 3.464 -0.991 2.762", "O -0.563 -0.102 2.996", "O -0.398 -3.180 0.016", "O -2.620 -1.687 0.195", "H 0.201 -2.643 0.586", "H 3.328 -2.104 0.547", "H 2.732 0.290 0.792", "H -1.899 1.825 -4.171", "H -2.333 3.646 -2.576", "H -0.066 3.306 -3.467", "H 2.196 0.796 -2.586", "H 0.590 -0.855 -3.462", "H 1.699 -1.248 -1.322", "H -0.363 3.946 0.505", "H 1.776 3.069 -0.349", "H 0.792 2.149 1.708", "H -0.045 -3.066 -0.880", "H 0.478 -0.986 2.155", "H -0.566 0.785 2.599", "H -1.471 -0.457 2.859", "H -1.832 -2.298 0.114", "H -2.287 -0.832 -0.190", "H -2.830 -1.456 1.477"], "saddle 3": ["O 0.327 -3.402 -1.168", "Si 0.157 -3.544 0.438", "Ge -0.260 0.592 1.090", "Ge -0.206 3.007 1.582", "Ge 0.118 -0.321 3.347", "Ge 1.964 0.401 0.042", "F -2.500 -0.084 -0.814", "F 1.430 -2.875 1.201", "O 0.450 0.784 -3.402", "O -0.850 -1.491 -2.505", "O -1.576 2.183 -2.155", "H -0.289 -0.750 -2.840", "H -1.038 -2.841 0.941", "H 0.208 -4.973 0.800", "H 1.076 3.524 2.292", "H -0.319 3.850 0.278", "H -1.390 3.468 2.475", "H -0.320 -1.802 3.497", "H 1.599 -0.269 3.807", "H -0.687 0.457 4.424", "H 2.245 1.609 -0.898", "H 2.144 -0.850 -0.852", "H 3.146 0.377 1.050", "H -1.688 0.114 -0.008", "H 1.282 0.965 -2.938", "H -0.214 1.371 -2.964", "H -1.500 -1.048 -1.918", "H -0.088 -2.629 -1.669", "H -1.229 2.747 -1.445", "H -1.992 1.430 -1.686"], "the products' complex": ["O -0.311 2.077 1.888", "Si -0.032 0.973 3.146", "Ge -0.683 -0.944 -0.788", "Ge -2.704 0.305 -0.253", "Ge -1.076 -3.335 -0.537", "Ge -0.014 -0.462 -3.081", "F -1.685 1.137 3.701", "F 1.640 0.816 2.601", "O 2.951 1.105 0.240", "O 0.755 2.609 -0.573", "O 3.316 -1.339 -0.971", "H -1.227 2.392 1.872", "H -0.243 -0.474 2.897", "H 0.464 1.489 4.448", "H -2.499 1.823 -0.439", "H -3.845 -0.137 -1.196", "H -3.164 0.050 1.197", "H -2.193 -3.801 -1.494", "H 0.199 -4.143 -0.863", "H -1.507 -3.685 0.904", "H 0.204 1.053 -3.297", "H -1.110 -0.928 -4.063", "H 1.298 -1.188 -3.450", "H 2.260 1.642 -0.213", "H 0.336 2.391 0.296", "H 0.452 -0.533 0.169", "H 2.545 0.945 1.120", "H 0.216 2.151 -1.235", "H 2.512 -1.529 -1.476", "H 3.144 -0.460 -0.551"]}, "notes_on_the_results": {"doubts": ["For saddle 2: the surface is so flat that the vibrations don't confirm it as a saddle."]}, "run_times": ["search by a learned potential (OrbMol-v2) plus a model of solvation (30 atoms): 860 s on 32 vCPUs (Intel Xeon).", "convergence of saddles, with the descents to their ends, by B3LYP-D4 in C-PCM water, in PySCF, 7 runs (30 atoms): 1,001 to 5,152 s each on 16 vCPUs (AMD EPYC, Intel Xeon).", "relaxation of the lowest candidates by B3LYP-D4 in C-PCM water, in PySCF, 5 runs (30 atoms): 775 to 1,131 s each on 16 vCPUs (AMD EPYC).", "vibrations by B3LYP-D4 in C-PCM water, in PySCF, 7 runs (30 atoms): 1,031 to 1,445 s each on 32 vCPUs (AMD EPYC).", "def2-TZVPD single points in PySCF, in four functionals in SMD water, and in ωB97M-V also in C-PCM and a vacuum, 10 runs (30 atoms): 664 to 1,365 s each on 8 vCPUs (AMD EPYC, Intel Xeon).", "search by a learned potential (OrbMol-v2) plus a model of solvation, 3 runs (12 to 18 atoms): 23 to 333 s each on 16 vCPUs (AMD EPYC).", "relaxation of the lowest candidates by B3LYP-D4 in C-PCM water, in PySCF, 2 runs (14 to 18 atoms): 34 to 351 s each on 8 vCPUs (Intel Xeon).", "vibrations by B3LYP-D4 in C-PCM water, in PySCF, 2 runs (14 to 18 atoms): 192 to 645 s each on 16 vCPUs (AMD EPYC).", "relaxation of the lowest candidates by B3LYP-D4 in C-PCM water, in PySCF, 3 runs (2 to 12 atoms): 12 to 105 s each on 4 vCPUs (AMD EPYC, Intel Xeon).", "vibrations by B3LYP-D4 in C-PCM water, in PySCF, 3 runs (2 to 12 atoms): 7 to 189 s each on 4 vCPUs (AMD EPYC).", "search by a learned potential (OrbMol-v2) plus a model of solvation, 2 runs (2 to 6 atoms): 11 to 99 s each on 4 vCPUs (AMD EPYC).", "def2-TZVPD single points in PySCF, in four functionals in SMD water, and in ωB97M-V also in C-PCM and a vacuum, 5 runs (2 to 18 atoms): 11 to 554 s each on 4 vCPUs (AMD EPYC, Intel Xeon)."]}